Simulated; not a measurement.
{"formula": "Sc2ZrFe", "space_group": "Imm2", "property": "electric field gradients and quadrupole couplings", "method": {"name": "r²SCAN", "program": "dft", "known_error": "In our tests on 74 crystals, none a known magnet or with a U, 83 quadrupole couplings lay typically 10% from the measured ones, but small ones can be far off, and in four salts with nearly degenerate d orbitals Fe's Mössbauer splittings were mostly 1.6 to 3 times too large."}, "notes": ["The gradients are for atoms at rest. Vzz is the tensor's principal value of largest size. A coupling is the size of eQVzz/h, for the isotope's tabulated quadrupole moment Q (Stone, IAEA, INDC(NDS)-0833, 2021). A site's number counts its element's sites in the structure's order.", "The gradients are those of the magnetic state, whose order, uneven filling of the orbitals or slight distortion can give a site a gradient or an asymmetry that the structure's symmetry forbids. Where it makes a site's atoms differ, the largest is given. An NQR line leaves out the hyperfine field of that order, which would split it.", "The remaining notes are on the crystal's structure and ground state.", "r²SCAN puts the magnetic metals Cr, Fe and Co too low in energy beside many of their compounds, so one that has been made can seem unstable, most of all where that element is among its competing phases.", "r²SCAN can give a metal moments that are too large, or that the real one lacks, and can choose the wrong order."], "caution": "Some of these results are doubtful; see the notes after them.", "structure": {"cell": {"a": 3.331, "b": 4.915, "c": 9.756}, "sites": [["Sc", "2a", 0, 0, 0], ["Sc", "2b", 0, 0.5, 0.2033], ["Zr", "2a", 0, 0, 0.4053], ["Fe", "2b", 0, 0.5, 0.7099]], "relaxed_in": "r²SCAN", "starting_structure": "a calculated one from the Alexandria database"}, "values": {"sites": {"Sc1": {"Vzz_1e21_V_per_m2": 2.49, "asymmetry": 0.31, "Vzz_axis": "along b", "isotope": "45Sc", "quadrupole_coupling_size_MHz": 13.2, "highest_NQR_line_MHz": 2.81}, "Sc2": {"Vzz_1e21_V_per_m2": -2.3, "asymmetry": 0.22, "Vzz_axis": "along b", "isotope": "45Sc", "quadrupole_coupling_size_MHz": 12.2, "highest_NQR_line_MHz": 2.61}, "Zr": {"Vzz_1e21_V_per_m2": 6.56, "asymmetry": 0.5, "isotope": "91Zr", "quadrupole_coupling_size_MHz": 27.9, "highest_NQR_line_MHz": 8.02}, "Fe": {"Vzz_1e21_V_per_m2": -4.17, "asymmetry": 0.52}}}, "ground_state": {"method": "r²SCAN", "program": "dft", "energy_above_hull_meV_per_atom": 123, "magnetic_order": "antiferromagnetic"}, "notes_on_the_results": {"notes": ["At Zr and Fe, a coarser mesh of k-points may change the gradient by up to a quarter, or by 0.04 × 10²¹ V/m² where it is small.", "The remaining notes are on the crystal's structure and ground state.", "Another structure of this formula, one from Alexandria in space group Cmcm, lies 27 meV per atom below the crystal."]}, "run_times": {"this_property": ["r²SCAN single point with electric field gradients, 2 runs (8 atoms, spin-polarised): 2.6 min (1,200 k-points) and 8.1 min (2,448 k-points) on 16 vCPUs (Intel Xeon)."]}}